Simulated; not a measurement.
{"formula": "Ag3Au2Br8", "space_group": "P-1", "property": "relaxed structure and formation energy", "method": {"name": "r²SCAN+rVV10", "program": "dft"}, "notes": ["DFT took every step of the relaxation. No distortion of lower symmetry was looked for, except any that an order of spins or orbitals brings, so the crystal may be unstable against one.", "The values with spin–orbit coupling rest on a further run, with no atom moved. All the others leave it out.", "The hull is built from a list of measured and predicted phases of these elements, in the same method. Most of those were relaxed by a learned potential and then loosely by DFT, which in a few left the potential's cell as it was.", "In our tests the cohesive energies of 22 transition metals missed by 0.4 eV per atom on average, and a compound carries its elements' errors in proportion.", "The states at the Fermi level are averaged over about 0.1 eV.", "A label such as Ag1 counts that element's sites, in the structure's order.", "The formation energy is relative to fcc Ag, fcc Au and solid Br₂.", "Our list of phases has no other structure of this formula, so none was compared."], "caution": "Some of these results are doubtful; see the notes after them.", "structure": {"cell": {"a": 7.185, "b": 7.367, "c": 9.384, "alpha": 106.48, "beta": 117.09, "gamma": 111.21}, "sites": [["Ag", "1a", 0, 0, 0], ["Ag", "2i", -0.1729, 0.6749, 0.5271], ["Au", "2i", 0.0868, 0.6892, 0.2493], ["Br", "2i", 0.1537, 0.1319, 0.774], ["Br", "2i", 0.3129, 0.4949, 0.266], ["Br", "2i", 0.3921, 0.9917, 0.245], ["Br", "2i", 0.2299, 0.6263, 0.7621]], "relaxed_in": "r²SCAN+rVV10", "before_relaxation": {"source": "a calculated one from the Alexandria database", "space_group": "P-1", "cell": {"a": 7.609, "b": 7.966, "c": 8.652, "alpha": 90.52, "beta": 114.81, "gamma": 114.74}, "sites": [["Ag", "1a", 0, 0, 0], ["Ag", "2i", 0.0067, 0.857, 0.68], ["Au", "2i", 0.0046, 0.614, 0.2549], ["Br", "2i", 0.2067, 0.2258, 0.7089], ["Br", "2i", 0.2249, 0.4557, 0.2414], ["Br", "2i", 0.2866, 0.9309, 0.2397], ["Br", "2i", 0.2895, 0.6991, 0.7463]]}}, "values": {"formation_energy_eV_per_atom": -0.278, "energy_above_hull_meV_per_atom": 37, "cohesive_energy_eV_per_atom": 2.51, "band_gap_eV": 0.0, "states_at_fermi_level_per_eV_per_atom": 0.28, "unenhanced_sommerfeld_coefficient_mJ_per_K2_per_mol_of_atoms": 0.66, "density_g_per_cm3": 6.49, "volume_Å3_per_atom": 26.68, "magnetic_order": "none", "formation_energy_with_spin_orbit_eV_per_atom": -0.273, "band_gap_with_spin_orbit_eV": 0.0, "states_at_fermi_level_with_spin_orbit_per_eV_per_atom": 0.28, "dimensions_of_bonding": 3, "is_polar": false, "nearest_neighbours_Å": {"Au–Br": 2.5, "Ag–Br": 2.67}, "neighbours": {"Ag1": "6 Br (2 at 2.74, 2 at 2.89 and 2 at 3.03 Å) [AgBr₆ octahedron, uneven bonds, angles 77 to 103°]", "Ag2": "6 Br (5 at 2.67 to 2.96 and 1 at 3.54 Å) [2 more Br at 3.95 to 4.00 Å]", "Au": "4 Br at 2.50 to 2.53 Å [AuBr₄ square]", "Br1": "1 Au at 2.50 Å and 3 Ag (1 at 2.67, 1 at 3.03 and 1 at 3.54 Å)", "Br2": "1 Au at 2.51 Å and 3 Ag (1 at 2.79, 1 at 2.89 and 1 at 2.93 Å)", "Br3": "1 Au at 2.52 Å and 1 Ag at 2.74 Å (Au–Br–Ag 90°)", "Br4": "1 Au at 2.53 Å and 2 Ag at 2.71 and 2.96 Å"}, "shortest_distances_of_other_pairs_Å": {"Ag–Ag": 3.71, "Ag–Au": 3.72, "Au–Au": 4.0}, "lowest_mixture_of_other_formulas": [{"formula": "AgAuBr4", "space_group": "C2/c", "share_of_atoms": 0.769, "formation_energy_eV_per_atom": -0.293, "structure_is_by_analogy": true}, {"formula": "AgBr", "space_group": "Fm-3m", "share_of_atoms": 0.205, "formation_energy_eV_per_atom": -0.436, "structure_is_from": "the Materials Project"}, {"formula": "Au", "share_of_atoms": 0.026}], "energy_above_that_mixture_meV_per_atom": 37}, "notes_on_the_results": {"notes": ["The crystal's relaxation moved far from the starting structure.", "Through its 6 Br, Ag1 shares edges with 2 Ag and 2 Au, and corners with 4 Ag (Ag–Br–Ag 113 to 160°) and 2 Au. Through its 6 Br, Ag2 shares edges with 4 Ag and 2 Au, and corners with 2 Ag (Ag–Br–Ag 113 to 160°) and 2 Au. Through its 4 Br, Au shares edges with 3 Ag, and corners with 3 Ag.", "The crystal's strongest bonds, judged by their lengths, formed layers before its relaxation, and now form a three-dimensional network. A bond that joins them, Ag–Br, has shortened from 4.99 to 2.79 Å.", "Started from a learned potential's guess instead, DFT relaxes the crystal into another form, which isn't clearly lower.", "No lower state came from starting with parallel or opposed spins.", "In our runs, under 1% of the halogen-rich crystals that began from a measured structure were metals without moments. So the real crystal may distort, split its valences or take moments, and have a gap, though HSE06 seldom opened one in such a metal's own structure."], "on_the_method": {"known_error": "On compounds with a large volume per atom in our tests, it missed measured formation enthalpies by 0.06 eV per atom and volumes by 1.7% on average. Its competing phases and elements may have used any of our builds. Put on one zero, their energies agreed within 0.13 meV per atom in nine of ten, but about one magnetic run in fifty ended in another state."}}, "run_times": {"relaxation_and_ground_state": ["The learned potential PET-MAD, first guess at the structure, which DFT may not use (13 atoms): 19 s on 4 vCPUs (AMD EPYC).", "r²SCAN+rVV10 single point, 40 runs: from 8 s (13 atoms, 60 k-points, light settings) to 55 s (26 atoms, 30 k-points, spin-polarised, light settings) on 16 vCPUs, summing to 15 min.", "r²SCAN+rVV10 relaxation, 6 runs (13 atoms): from 8 s (48 k-points, 2 steps) to 2.5 min (294 k-points, spin-polarised, 4 steps) on 16 vCPUs (Intel Xeon), summing to 8.6 min.", "r²SCAN+rVV10 single point with band energies (13 atoms, 150 k-points, bands at 364 k-points): 40 s on 16 vCPUs (Intel Xeon).", "r²SCAN+rVV10 single point with density of states (13 atoms, 60 k-points, 480-point k-mesh for the density of states): 14 s on 16 vCPUs (Intel Xeon).", "r²SCAN+rVV10+SOC single point with density of states (13 atoms, 60 k-points, 480-point k-mesh for the density of states): 1.7 min on 16 vCPUs (Intel Xeon).", "Together these used 7.1 vCPU-hours."]}}